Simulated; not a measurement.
{"material": "amorphous SiO₂/largely crystalline HfO₂ with an oxide layer of 50% Ce and 50% Ti", "family": "dipole layers between amorphous silica and largely crystalline hafnia", "design": {"dopant": "Ti", "codopant": "Ce", "share": 50}, "added_cations_1e14_per_cm2": {"Ce": 3.63, "Ti": 3.63}, "method": "Learned potentials made this structure. NEP89 quenched the two films, and PET-MAD relaxed them, and then, with every mass set to 25 u, melted the middle of the stack at 5000 K, held it at 3200 K for 4.5 ps, cooled it to 1400 K in 9 ps and then to 100 K, and relaxed it. r²SCAN at 500 eV (PAW, Γ point, dipole correction) then relaxed it for up to 12 steps, towards 0.12 eV/Å. Atoms tagged 0 stayed where the potentials put them, and those tagged 2 moved as one body. The undoped stacks' and crystalline oxides' values were calculated beforehand in the DFT code, with the same PAW files. A threshold shift is the vacuum step of a blank, which is the same stack with a layer of HfO₂, less this stack's.", "check_against_measurements": "This method missed its check: for six elements, differences between mean shifts were 0.32 V off, where 0.25 was allowed and predicting no change gives 0.44. That supports a large change's direction, and not its size. The other quantities are unchecked. No measured shift was compared for Ce. Measured with Ti alone, in other stacks: about +0.25 V for 1 nm of its oxide (Maeng et al., Applied Physics Letters 96, 082905, 2010).", "limits": "There is no silicon channel, gate metal or fixed charge, and the layer was put at the interface by hand. The potentials have no explicit long-range electrostatics. PET-MAD's energies favour large dipoles more than r²SCAN's do, so it probably exaggerates differences between layers. The slab's free faces can set its gap. The melt's height is fixed by an assumed volume for each oxide, which the added thickness mostly repeats.", "note": "This is one small glass. Its step scatters from glass to glass by 0.6 to 1.2 V, depending on the layer, so only the mean of many is a prediction. A state's shares are as the DFT code divides it among the atoms, and another division would give other shares.", "zero_of_the_shifts": "The blank only adds HfO₂ to HfO₂, which should shift nothing, yet its vacuum step lies 0.26 ± 0.05 V from that of the stack with no layer, for an unknown cause. So the zero of these shifts is unsure by about that much, and those from the blank were mostly more negative than the measured ones.", "threshold_shift_of_all_cells_V": {"mean": -0.348, "standard_error": 0.055, "cells": 124, "mean_from_the_stack_with_no_layer": -0.085}, "r2SCAN": {"vacuum_step_hafnia_less_silica_eV": -1.23, "slab_gap_eV": 0.905, "highest_filled_state_shares": {"O": 0.94, "Si": 0.0, "Hf": 0.05, "Ti": 0.0, "Ce": 0.0}, "lowest_empty_state_shares": {"O": 0.04, "Si": 0.0, "Hf": 0.0, "Ti": 0.0, "Ce": 0.96}, "threshold_shift_V": -0.409, "largest_force_left_eV_per_angstrom": 0.107, "dopants": {"Ce": {"effective_coordination_number": 4.19, "oxygen_bond_angstrom": 2.169, "share_of_its_oxygens_on_Si": 0.47, "share_of_its_oxygens_on_Hf": 0.35}, "Ti": {"effective_coordination_number": 5.14, "oxygen_bond_angstrom": 1.928, "share_of_its_oxygens_on_Si": 0.25, "share_of_its_oxygens_on_Hf": 0.65}}, "Si_O_Si_bridges": 41, "oxygens_on_one_Si": 14, "O_O_bonds": 0}, "HSE06_on_that_structure": {"vacuum_step_hafnia_less_silica_eV": -1.296, "slab_gap_eV": 2.2}, "structure_from_the_learned_potentials": {"cell_angstrom": [10.5, 10.5, 29.0], "elements": "O O Si O Si O Si O O O O Si O Si O O Si O O O O O O Si O O O O Si O O O Si Si Si O O Si O O Si O Si O O Si Si O O Si O Si Si O Si Si O O O O O O O O O O O Si O O Si Si O O Hf Hf O O O Hf Hf O O O O Hf Hf O Hf O Hf Hf O O O O O O O Hf Hf O O O O O O O O O Hf Hf O O O Hf Hf O O Hf O Hf O O O O Hf O Hf Hf O Hf Hf O O O O O Hf O Hf O O O Ti Ti O O O O Ce O O O O O Ti Ce O Ce O O O O Ce Ti O O", "tags": "000011001110110101010000001100001000010110110011101011110100011001001010111221221112122122212111212211112111122112121222212221112221122212121221111111111111111111111111", "positions_angstrom": [[2.664, 7.051, 7.363], [5.564, 3.476, 7.835], [6.219, 0.589, 6.865], [2.446, 10.055, 8.775], [5.596, 3.426, 11.202], [6.652, 2.467, 10.388], [6.163, 3.412, 6.334], [1.375, 8.033, 5.33], [9.289, 10.414, 12.287], [7.536, 7.019, 10.226], [9.788, 7.582, 11.751], [8.824, 4.387, 7.152], [5.621, 3.112, 12.777], [5.49, 6.134, 18.365], [7.292, 1.156, 7.977], [1.126, 5.779, 10.974], [5.41, 6.345, 5.841], [4.26, 6.866, 9.792], [6.736, 7.254, 5.531], [0.005, 10.07, 9.919], [0.376, 8.959, 7.582], [8.032, 5.595, 7.832], [9.531, 3.603, 8.392], [0.558, 3.048, 8.414], [3.46, 4.846, 8.413], [6.916, 9.828, 6.13], [6.224, 8.16, 14.874], [8.963, 1.528, 10.108], [0.179, 8.973, 5.984], [4.008, 6.889, 5.147], [3.392, 2.081, 8.435], [5.607, 4.732, 5.517], [2.019, 5.486, 12.303], [7.649, 8.38, 6.322], [3.836, 6.4, 8.29], [9.908, 4.815, 6.012], [5.872, 1.86, 5.868], [9.982, 0.636, 10.986], [5.21, 6.528, 7.439], [1.408, 8.022, 9.942], [0.731, 3.129, 11.48], [7.77, 8.082, 7.932], [4.871, 6.385, 11.243], [9.862, 6.735, 9.204], [9.162, 8.438, 5.684], [3.307, 0.58, 7.812], [8.29, 6.842, 8.824], [0.67, 1.509, 11.645], [1.873, 3.848, 12.394], [0.934, 4.253, 5.906], [1.296, 6.274, 13.513], [4.21, 3.451, 8.698], [7.429, 1.187, 9.665], [0.934, 8.97, 14.109], [1.065, 9.281, 9.005], [5.126, 7.122, 15.462], [0.987, 2.714, 5.284], [4.268, 3.365, 10.32], [1.383, 4.032, 7.436], [1.86, 5.415, 5.273], [4.829, 0.07, 7.561], [1.107, 3.203, 9.897], [7.095, 10.25, 10.384], [2.594, 0.757, 6.357], [7.766, 3.491, 6.353], [6.262, 3.386, 16.646], [0.278, 0.039, 5.477], [2.464, 6.873, 5.743], [5.684, 7.589, 11.965], [0.528, 1.597, 7.666], [0.241, 7.053, 10.54], [1.073, 1.298, 6.136], [2.163, 3.391, 19.973], [1.391, 10.459, 16.419], [8.455, 5.309, 19.775], [2.399, 8.696, 23.433], [0.928, 8.7, 22.039], [4.744, 10.457, 20.211], [8.899, 8.708, 21.832], [2.4, 1.695, 23.432], [8.553, 8.738, 19.678], [9.777, 1.511, 18.157], [7.421, 3.439, 20.02], [1.253, 10.448, 23.853], [6.8, 5.188, 18.502], [2.4, 5.193, 23.43], [10.316, 3.446, 22.317], [8.904, 8.583, 14.25], [7.653, 5.198, 23.417], [3.698, 6.945, 23.802], [5.062, 6.947, 22.327], [5.981, 0.034, 18.365], [3.696, 10.446, 23.808], [4.443, 4.867, 18.147], [0.464, 7.206, 16.006], [0.251, 3.084, 16.391], [8.899, 1.697, 21.835], [2.001, 8.45, 17.941], [0.931, 5.195, 22.034], [5.06, 10.447, 22.329], [3.17, 5.124, 19.733], [10.022, 10.495, 20.201], [4.756, 1.793, 18.294], [5.544, 7.014, 17.049], [3.645, 8.701, 21.847], [7.418, 10.439, 19.925], [4.752, 3.436, 20.207], [9.983, 3.37, 20.144], [7.229, 1.844, 18.273], [6.175, 8.698, 22.033], [5.064, 3.446, 22.326], [0.626, 3.502, 18.43], [10.056, 6.92, 20.195], [6.177, 1.695, 22.04], [1.771, 5.162, 18.179], [10.318, 6.947, 22.315], [3.453, 8.73, 19.558], [8.95, 6.95, 23.785], [6.507, 10.445, 23.851], [7.652, 8.698, 23.418], [8.903, 5.199, 21.832], [3.342, 1.694, 19.696], [1.252, 3.447, 23.853], [8.948, 10.45, 23.795], [3.649, 1.694, 21.846], [2.238, 6.958, 19.906], [0.716, 10.438, 18.426], [1.871, 1.819, 18.052], [7.654, 1.696, 23.423], [10.314, 10.45, 22.32], [3.697, 3.442, 23.802], [7.561, 9.267, 15.844], [8.598, 1.668, 19.812], [6.177, 5.198, 22.032], [6.508, 3.45, 23.848], [1.255, 6.944, 23.848], [4.811, 6.842, 19.716], [8.948, 3.448, 23.788], [0.648, 6.878, 18.489], [3.649, 5.193, 21.846], [1.957, 8.566, 15.878], [0.931, 1.698, 22.038], [6.509, 6.949, 23.846], [10.036, 8.718, 18.271], [5.996, 3.34, 18.692], [1.525, 1.866, 15.881], [4.513, 9.264, 18.004], [7.764, 3.116, 14.433], [6.525, 0.416, 16.223], [5.954, 5.068, 11.187], [8.24, 2.159, 16.276], [9.762, 3.727, 11.89], [9.01, 5.867, 14.064], [7.452, 9.034, 17.808], [3.107, 2.614, 15.4], [2.228, 10.392, 19.758], [10.299, 7.172, 14.207], [7.607, 8.552, 11.698], [3.582, 5.886, 12.128], [5.019, 3.486, 14.971], [9.74, 5.226, 18.233], [3.64, 7.755, 15.355], [5.186, 5.618, 14.823], [0.643, 1.268, 14.342], [8.093, 4.455, 12.891], [10.143, 10.294, 14.008], [7.541, 7.084, 19.911], [9.003, 0.254, 15.462]]}, "structure_after_r2SCAN": {"cell_angstrom": [10.5, 10.5, 29.0], "elements": "O O Si O Si O Si O O O O Si O Si O O Si O O O O O O Si O O O O Si O O O Si Si Si O O Si O O Si O Si O O Si Si O O Si O Si Si O Si Si O O O O O O O O O O O Si O O Si Si O O Hf Hf O O O Hf Hf O O O O Hf Hf O Hf O Hf Hf O O O O O O O Hf Hf O O O O O O O O O Hf Hf O O O Hf Hf O O Hf O Hf O O O O Hf O Hf Hf O Hf Hf O O O O O Hf O Hf O O O Ti Ti O O O O Ce O O O O O Ti Ce O Ce O O O O Ce Ti O O", "tags": "000011001110110101010000001100001000010110110011101011110100011001001010111221221112122122212111212211112111122112121222212221112221122212121221111111111111111111111111", "positions_angstrom": [[2.664, 7.051, 7.363], [5.564, 3.476, 7.835], [6.219, 0.589, 6.865], [2.446, 10.055, 8.775], [5.666, 3.444, 11.136], [6.744, 2.5, 10.36], [6.163, 3.412, 6.334], [1.375, 8.033, 5.33], [9.304, 10.371, 12.207], [7.673, 7.067, 10.276], [10.014, 7.332, 11.792], [8.824, 4.387, 7.152], [5.679, 3.192, 12.714], [5.656, 6.272, 17.672], [7.292, 1.156, 7.977], [1.329, 5.661, 10.784], [5.41, 6.345, 5.841], [4.245, 6.889, 9.774], [6.736, 7.254, 5.531], [-0.063, 9.898, 9.89], [0.376, 8.959, 7.582], [8.032, 5.595, 7.832], [9.531, 3.603, 8.392], [0.558, 3.048, 8.414], [3.46, 4.846, 8.413], [6.916, 9.828, 6.13], [6.468, 8.375, 14.187], [9.008, 1.479, 10.028], [0.179, 8.973, 5.984], [4.008, 6.889, 5.147], [3.392, 2.081, 8.435], [5.607, 4.732, 5.517], [2.141, 5.317, 12.144], [7.649, 8.38, 6.322], [3.836, 6.4, 8.29], [9.908, 4.815, 6.012], [5.872, 1.86, 5.868], [9.994, 0.55, 10.892], [5.21, 6.528, 7.439], [1.491, 7.974, 9.897], [0.846, 2.992, 11.386], [7.77, 8.082, 7.932], [4.918, 6.325, 11.148], [9.914, 6.687, 9.181], [9.162, 8.438, 5.684], [3.307, 0.58, 7.812], [8.336, 6.85, 8.817], [0.759, 1.371, 11.452], [1.997, 3.689, 12.291], [0.934, 4.253, 5.906], [1.442, 6.091, 13.357], [4.21, 3.451, 8.698], [7.454, 1.19, 9.641], [1.14, 8.945, 13.669], [1.092, 9.236, 8.987], [5.394, 7.292, 14.787], [0.987, 2.714, 5.284], [4.311, 3.328, 10.313], [1.383, 4.032, 7.436], [1.86, 5.415, 5.273], [4.829, 0.07, 7.561], [1.233, 3.152, 9.83], [7.077, 10.289, 10.411], [2.594, 0.757, 6.357], [7.766, 3.491, 6.353], [6.486, 3.486, 16.058], [0.278, 0.039, 5.477], [2.464, 6.873, 5.743], [5.657, 7.569, 11.853], [0.528, 1.597, 7.666], [0.385, 6.933, 10.469], [1.073, 1.298, 6.136], [2.318, 3.523, 19.377], [1.437, 10.505, 15.82], [8.572, 5.435, 19.232], [2.525, 8.814, 22.864], [1.054, 8.817, 21.47], [4.858, 10.589, 19.635], [9.025, 8.825, 21.263], [2.527, 1.812, 22.863], [8.662, 8.82, 19.168], [9.887, 1.608, 17.6], [7.547, 3.562, 19.45], [1.379, 10.565, 23.285], [6.94, 5.315, 17.915], [2.526, 5.31, 22.861], [10.442, 3.563, 21.748], [9.107, 8.536, 14.041], [7.779, 5.315, 22.848], [3.824, 7.062, 23.234], [5.189, 7.064, 21.758], [6.081, 0.146, 17.872], [3.823, 10.563, 23.239], [4.591, 5.022, 17.374], [0.752, 7.27, 15.656], [0.343, 3.241, 15.896], [9.026, 1.814, 21.266], [2.101, 8.633, 17.462], [1.058, 5.312, 21.465], [5.187, 10.564, 21.761], [3.344, 5.262, 19.108], [10.147, 10.593, 19.631], [4.864, 1.939, 17.714], [5.886, 7.177, 16.364], [3.771, 8.818, 21.278], [7.539, 10.566, 19.427], [4.89, 3.627, 19.59], [10.111, 3.467, 19.59], [7.332, 1.936, 17.742], [6.301, 8.815, 21.465], [5.19, 3.563, 21.758], [0.75, 3.644, 17.909], [10.162, 7.056, 19.619], [6.303, 1.812, 21.471], [1.925, 5.278, 17.604], [10.444, 7.064, 21.747], [3.562, 8.85, 19.005], [9.076, 7.067, 23.216], [6.633, 10.562, 23.283], [7.778, 8.815, 22.85], [9.029, 5.316, 21.263], [3.448, 1.81, 19.126], [1.379, 3.564, 23.285], [9.074, 10.567, 23.226], [3.775, 1.811, 21.277], [2.38, 7.061, 19.344], [0.814, 10.504, 17.892], [1.958, 1.893, 17.484], [7.781, 1.813, 22.854], [10.441, 10.567, 21.751], [3.823, 3.56, 23.234], [7.736, 9.26, 15.523], [8.717, 1.765, 19.262], [6.303, 5.315, 21.464], [6.634, 3.568, 23.279], [1.381, 7.061, 23.279], [4.925, 6.945, 18.997], [9.074, 3.566, 23.219], [0.771, 6.991, 17.906], [3.775, 5.31, 21.278], [2.195, 8.631, 15.398], [1.057, 1.815, 21.469], [6.635, 7.066, 23.278], [10.09, 8.818, 17.68], [6.153, 3.46, 18.124], [1.553, 1.968, 15.426], [4.601, 9.385, 17.424], [8.197, 2.962, 13.848], [6.709, 0.425, 15.744], [6.042, 5.073, 11.005], [8.421, 2.16, 15.77], [9.922, 3.708, 11.698], [9.116, 5.849, 13.963], [7.462, 9.063, 17.443], [3.129, 2.7, 14.932], [2.343, 10.525, 19.216], [10.445, 7.125, 13.831], [7.524, 8.606, 11.758], [3.713, 5.689, 12.043], [4.922, 3.78, 14.745], [9.88, 5.33, 17.701], [3.881, 7.839, 14.77], [5.569, 5.791, 14.197], [0.554, 1.433, 13.946], [8.266, 4.558, 12.614], [10.352, 10.267, 13.842], [7.636, 7.172, 19.451], [9.214, 0.156, 15.295]]}, "run_times": ["melt and quench of 2 cells with the learned potential PET-MAD, 64 runs (168 atoms): 2,435 to 5,540 s each on 4 vCPUs (AMD EPYC, Intel Xeon).", "r²SCAN relaxation, 128 runs (168 atoms): 388 to 6,854 s each on 16 vCPUs (AMD EPYC, Intel Xeon).", "HSE06 single point, 3 runs (168 atoms): 588 to 840 s each on 16 vCPUs (AMD EPYC)."]}